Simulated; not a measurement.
{"formula": "Ni4PdCu4", "space_group": "I4/mmm", "property": "altermagnetism and spin splitting", "method": {"name": "r²SCAN", "program": "dft", "known_error": "Its classing of a given order agreed with a second analysis for all 137 antiferromagnets in our tests, so it is as sure as the calculated order and structure."}, "notes": ["The remaining notes are on the crystal's structure and ground state.", "r²SCAN can give a metal moments that are too large, or that the real one lacks, and can choose the wrong order."], "caution": "The crystal's structure or ground state is in some doubt; see the notes after the results.", "values": {"is_altermagnet": false, "largest_spin_moment_within_a_sphere_μB": 0.59}, "structure": {"cell": {"a": 7.579, "c": 3.587}, "sites": [["Ni", "8i", 0.3437, 0, 0], ["Pd", "2a", 0, 0, 0], ["Cu", "8h", 0.3286, 0.3286, 0]], "relaxed_in": "r²SCAN", "starting_structure": "a calculated one from the Alexandria database"}, "ground_state": {"method": "r²SCAN", "program": "dft", "energy_above_hull_meV_per_atom": 78, "magnetic_order": "antiferromagnetic", "kind_of_order_is_decided_in_this_method": false}, "notes_on_the_results": {"notes": ["In the calculated order, spins are parallel out to 3.59 Å, and opposed in half of the Ni–Ni pairs at 3.68 Å and in none at 4.30 Å. The real crystal's pattern can be another.", "It isn't an altermagnet, since a translation takes one spin's atoms to the other's, which makes the two spins' bands the same at every k-point. None of the orders that were searched is one.", "The remaining notes are on the crystal's structure and ground state.", "The magnetic order is undecided, since the lowest states are too close to rank with confidence."]}}